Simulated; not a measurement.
{"formula": "Cs2Pr2PaSe6", "space_group": "C2/m", "property": "refractive index and optical absorption", "method": {"name": "r²SCAN+rVV10 by independent particles, moved to HSE06's gap, without excitons, local fields, phonons or spin–orbit coupling", "program": "our DFT code", "known_error": "We have no test on magnets or with 4f electrons held in the core, and in our tests on 54 other crystals with direct gaps over 1.2 eV, it missed the refractive index measured below the gap by 3% on average."}, "notes": ["Spin–orbit coupling, which is left out, splits a partly filled f shell, and may change the gap and this spectrum markedly.", "The onsets share the error of HSE06's gap. We have no test on such magnets, and in our tests on four magnetic dioxides of actinides HSE06 missed the measured gap by 0.3 eV on average.", "Coordinates of k are in the reciprocal axes of the conventional cell.", "The remaining notes are on the crystal's structure and ground state.", "Few compounds of Pa have been made, so a missing competing phase is likelier than usual.", "Pr is calculated as trivalent, with its 4f electrons held in the core, so their moment and levels are left out. Its PAW file is pslibrary's, regenerated with an added f projector that was set by agreement with VASP.", "A partly filled 5f shell has several states in r²SCAN, and a calculation can end in one that is up to 0.1 eV per atom above the lowest, with another gap and another ranking of the magnetic orders.", "r²SCAN puts the filled 5f levels of protactinium too high and the empty ones too low, so the real gap may be much wider than r²SCAN's.", "The ground state's values with spin–orbit coupling are our DFT code's without it, plus the changes that VASP finds in r²SCAN, since our DFT code can't add it with our PAW files that hold 4f electrons in the core.", "r²SCAN+rVV10 can choose the wrong magnetic order, or give one to a crystal that really has none."], "caution": "Some of these results are doubtful; see the notes after them.", "structure": {"cell": {"a": 7.461, "b": 12.872, "c": 8.842, "beta": 106.71}, "sites": [["Cs", "4g", 0, 0.1702, 0], ["Pr", "4h", 0, 0.3337, 0.5], ["Pa", "2c", 0, 0, 0.5], ["Se", "4i", 0.2563, 0, 0.3119], ["Se", "8j", 0.225, 0.1609, 0.6884]], "relaxed_in": "r²SCAN+rVV10", "starting_structure": "a calculated one from the Alexandria database"}, "values": {"refractive_index_at_long_wavelengths": 2.17, "electronic_permittivity": 4.69, "refractive_index_at_589_nm": 2.4, "refractive_index_at_589_nm_by_polarisation": {"perpendicular to the ab plane": 2.15, "along a": 2.52, "along b": 2.52}, "birefringence_at_long_wavelengths": 0.157, "birefringence_at_589_nm": 0.365, "abbe_number": null, "onset_of_direct_absorption_at_1_per_μm_eV": 2.08, "onset_above_band_gap_eV": 0.07, "onset_of_direct_absorption_at_10_per_μm_eV": 4.22, "direct_absorption_at_589_nm_per_μm": 1.6, "efficiency_of_an_ideal_solar_cell_0.5_μm_thick_by_direct_absorption_percent": 15.8}, "ground_state": {"method": "r²SCAN+rVV10", "program": "our DFT code", "energy_above_hull_meV_per_atom": 13, "magnetic_order_without_4f_moments": "ferromagnetic", "kind_of_order_is_decided_in_this_method": false}, "notes_on_the_results": {"notes": ["Every transition is moved up by 1.31 eV, which makes the least direct gap 2.01 eV, as in HSE06. That is also its band gap.", "The transition across r²SCAN+rVV10's least direct gap, at the zone-boundary point k = (0, 1, 0), is weak: its Kane energy 2|p|²/m is 0.03 eV, as a mean over polarisations. The first transition at that point whose mean Kane energy is 1 eV or more lies 2.16 eV higher.", "Some polarisation reaches 1 per μm at 2.04 eV, but from 3.32 to 3.89 eV none does, and only at 3.98 eV do they all. The first polarisation lies at 5° from a and the last at 4° from c, 72° apart. In between, the strongest absorption falls back to 0.19 per μm, at 3.42 eV.", "Up to 9 eV, the mean ε₂, smoothed by 0.1 eV, has peaks of 0.77 at 2.2 eV, 6.6 at 4.5 eV and 8.0 at 7.6 eV.", "Light of 589 nm lies above the direct gap, so the index there is the real part of a complex one, which we haven't tested and which can change fast with the wavelength. The mean index doesn't rise from 656 nm to 486, where it is 2.29 and 2.25, so it has no Abbe number.", "Sunlight (AM1.5G) offers 14.4 mA/cm² above the band gap of 2.01 eV, of which a film 500 nm thick on a mirror, with no reflection at its front, absorbs 10.1. With only the radiative loss of a perfect absorber with that gap, a film's efficiency would be 15.8%. That is as uncertain as the absorption near the edge.", "The shift exceeds the gap that it corrects, so the strength of the absorption near the edge is uncertain. Where that absorption is strong, the index is uncertain too, even at long wavelengths. In a magnet one shift for all transitions is crude, and those within an ion's own shell, which colour many such crystals, are missing. With Pa, spin–orbit coupling could lower the edge by anything from almost nothing to about 1.2 eV, and no value from this spectrum is corrected for that. If p, d or f levels of Pa form a band edge, spin–orbit coupling mixes them, which can brighten a weak or forbidden transition, though not one that parity forbids, and can shrink the spread between polarisations. The 4f electrons of Pr are held in the core, so every transition from or to them is missing, and the real crystal can absorb light below these onsets. r²SCAN+rVV10 misplaces the f levels of Pa, so the transitions from or to them are unreliable.", "A weaker band lies below the main absorption, and the onset at 1 per μm may be either's.", "The remaining notes are on the crystal's structure and ground state.", "The ground state's moments on protactinium are the spins alone, without the orbital moments that spin–orbit coupling brings. The real moments on protactinium, and their order, may be quite different, or they may vanish.", "The magnetic order is undecided, since the lowest states are too close to rank with confidence."]}, "run_times": {"this_property": ["Our DFT code, HSE06 single point with band energies, 2 runs (11 atoms, 3×3×3 k-mesh, bands at 6 k-points, spin-polarised): 8.4 to 11 min each on 16 vCPUs (Intel Xeon).", "Our DFT code, PBEsol+U single point, 2 runs (11 atoms, 8 k-points, spin-polarised): 13 s to 3.1 min each on 4 vCPUs (Intel Xeon).", "Our DFT code, PBEsol+U search for the lowest filling of the orbitals (11 atoms, 8 k-points, spin-polarised, light settings): 28 s on 4 vCPUs (Intel Xeon).", "Our DFT code, r²SCAN+rVV10 single point with independent-particle optics, 2 runs (11 atoms, 100 k-points, spin-polarised): 24 s (1 k-point for the optics, 42 empty bands) and 11 min (91 empty bands, k·p interpolation between the k-points) on 16 vCPUs.", "Together these used 8.5 vCPU-hours."]}}